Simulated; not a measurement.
{"formula": "HgMnTeO6", "space_group": "P312", "property": "magnetic ground state among collinear orders", "method": {"name": "r²SCAN+U (U = 1.7 eV on Mn)", "program": "dft", "known_error": "On oxides and halides with a U in our tests, it told rightly whether a magnet has a net moment or is an antiferromagnet in 158 of 184, missed measured ordered moments by 0.3 μB on average, and gave an order to 10 of 11 that really have none. Its competing phases and elements may have used any of our builds. Put on one zero, their energies agreed within 0.13 meV per atom in nine of ten, but about one magnetic run in fifty ended in another state."}, "notes": ["The moments are spins alone, and a site's is that within a sphere whose radius is about 0.4 of its atom's shortest bond.", "The values with spin–orbit coupling rest on a further run, with no atom moved and the spins started along c. All the others leave it out.", "In our tests on oxides, the gap in r²SCAN with a U missed measured ones by 0.5 eV on average, and was about as often too wide as too narrow."], "caution": "Some of these results are doubtful; see the notes after them.", "structure": {"cell": {"a": 5.083, "c": 4.961}, "sites": [["Hg", "1a", 0, 0, 0], ["Mn", "1d", "1/3", "2/3", 0.5], ["Te", "1f", "2/3", "1/3", 0.5], ["O", "6l", 0.0038, 0.3755, 0.7126]], "relaxed_in": "r²SCAN+U (U = 1.7 eV on Mn)", "starting_structure": "a calculated one from the Alexandria database"}, "values": {"magnetic_order": "ferromagnetic", "kind_of_order_is_decided_in_this_method": true, "net_moment_μB_per_formula_unit": 3.0, "magnetisation_T": 0.31, "site_moments_μB": {"Mn": 2.63}, "with_spin_orbit": {"sizes_of_spin_moments_μB": {"Mn": 2.63}, "net_spin_moment_μB_per_formula_unit": 3.0}, "without_it_on_the_same_k_points": {"sizes_of_spin_moments_μB": {"Mn": 2.63}, "net_spin_moment_μB_per_formula_unit": 3.0}, "list_of_orders": [{"order": "parallel spins", "energy_meV_per_magnetic_atom": 0}, {"order": "spins opposed in all of the Mn–Mn pairs at 4.96 Å and none at 5.08 Å", "energy_meV_per_magnetic_atom": 0.7}, {"order": "spins opposed in half of the Mn–Mn pairs at 4.96 Å and 1/3 at 5.08 Å", "energy_meV_per_magnetic_atom": 1.0}, {"order": "spins opposed in none of the Mn–Mn pairs at 4.96 Å and 2/3 at 5.08 Å", "energy_meV_per_magnetic_atom": 1.3}]}, "ground_state": {"method": "r²SCAN+U", "program": "dft", "energy_above_hull_meV_per_atom": 0}, "notes_on_the_results": {"notes": ["By their coarse meshes of k-points, the list's energies can be several meV off.", "This is the lowest state found from seven collinear starts. The list's distances and energies, per Mn, are from rougher runs with fewer k-points, on the structure relaxed from parallel spins. With the full k-points, and relaxed only where that promised a gain, the best other state lies 0.7 meV per Mn higher. The list leaves out further states, from +1.4 up."]}}